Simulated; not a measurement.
{"formula": "Ag5Cu3HP4O16", "space_group": "C2/c", "property": "orbital make-up of the electronic states", "method": {"name": "r²SCAN+U (U = 3 eV on Cu), with Löwdin's projections of the states", "program": "our DFT code", "known_error": "In our tests on eleven compounds of Cr to Ni, VASP's U, which acts on other orbitals than our DFT code's, gave the d states 1 to 9 points more of the valence edge, in one made the lowest empty state another band's, and moved the d states' centre up by up to 0.4 eV and the anion's p down by up to 0.6 in the five where those were compared, while another choice of orbitals often changes a share by 10 to 60% of itself."}, "notes": ["Our DFT code projects the states on free atoms' orbitals, made orthogonal by Löwdin's method, and our own script averages over energy, so counts and shares are approximate.", "A shell's centre is the mean energy of the middle 80% of its filled states, over all its element's atoms, and its marks are the means around their 10% and 90% points. Its count includes its share of the bonds, so a formally empty shell has one too.", "Energies are from the valence-band top, and states are counted down to −12 eV. A shell may have gaps between its marks, so its centre is a mean and needn't be a level. Weight in a distant band can pull a mark far out, and the centre too.", "The U lowers the filled states of the shell that it acts on and raises the empty ones, so these figures depend on its size.", "The shares of the highest filled and the lowest empty state are means over any states that are degenerate with them. Those within 0.3 eV can differ, since a flatter band nearby can outweigh that state.", "The rest of the states lies in shells that aren't named, such as most elements' outer s, or in no orbital, as between the atoms. Most metals' empty p shells aren't projected on, so their neighbours' counts and shares take in part of that weight.", "The remaining notes are on the crystal's structure and ground state.", "In our tests on ten oxides and oxychlorides of divalent Cu, the gap in r²SCAN with a U missed measured ones by 0.4 eV on average, and was from 1.0 too narrow to 0.4 too wide.", "r²SCAN+U can choose the wrong magnetic order, or give one to a crystal that really has none.", "Where Cu is beyond divalent, the gap and the moments can be false: r²SCAN with a U gave both to LaCuO₃, whose films are paramagnetic metals (Wang et al., arXiv:2504.07369, 2025)."], "caution": "Some of these results are doubtful; see the notes after them.", "values": {"filled_shells": {"Ag 4d": {"electrons_per_atom": 9.9, "centre_eV": -1.41, "lower_mark_eV": -3.2, "upper_mark_eV": -0.4}, "Cu 3d": {"electrons_per_atom": 9.2, "centre_eV": -3.87, "lower_mark_eV": -6.1, "upper_mark_eV": -2.0}, "H 1s": {"electrons_per_atom": 0.4, "centre_eV": -9.32, "lower_mark_eV": -10.2, "upper_mark_eV": -5.8}, "P 3p": {"electrons_per_atom": 1.1, "centre_eV": -6.02, "lower_mark_eV": -7.5, "upper_mark_eV": -2.8}, "O 2p": {"electrons_per_atom": 5.1, "centre_eV": -3.93, "lower_mark_eV": -7.4, "upper_mark_eV": -1.0}}, "shares_within_0.3_eV_of_the_valence_band_top_percent": {"Ag 4d": 54, "O 2p": 41, "Cu 3d": 2, "the rest": 2}, "shares_within_0.3_eV_of_the_conduction_band_bottom_percent": {"Cu 3d": 68, "O 2p": 24, "Ag 4d": 1, "P 3p": 1, "the rest": 6}, "shares_of_the_highest_filled_state_percent": {"Ag 4d": 49, "O 2p": 46, "Cu 3d": 2, "the rest": 3}, "shares_of_the_lowest_empty_state_percent": {"Cu 3d": 68, "O 2p": 23, "P 3p": 1, "Ag 4d": 1, "the rest": 6}, "other_spins_edge_below_the_valence_band_top_eV": 0.09, "other_spins_edge_above_the_conduction_band_bottom_eV": 0.37, "top_and_bottom_have_opposite_spins": false}, "structure": {"cell": {"a": 17.718, "b": 5.165, "c": 16.54, "beta": 114.41}, "sites": [["Ag", "4e", 0, 0.2462, 0.25], ["Ag", "8f", 0.1377, 0.2191, 0.1276], ["Ag", "8f", 0.177, 0.2473, 0.755], ["Cu", "4c", 0.25, 0.25, 0], ["Cu", "8f", 0.0998, 0.2114, 0.4746], ["H", "4e", 0, 0.7582, 0.25], ["P", "8f", 0.0048, 0.3101, 0.602], ["P", "8f", 0.2175, 0.2381, 0.3787], ["O", "8f", 0.0046, 0.3893, 0.1], ["O", "8f", 0.0347, 0.2223, 0.7018], ["O", "8f", 0.0754, 0.2094, 0.5783], ["O", "8f", 0.0804, 0.2048, 0.9549], ["O", "8f", 0.1305, 0.2686, 0.3765], ["O", "8f", 0.2131, 0.3014, 0.2865], ["O", "8f", 0.2206, 0.0735, 0.5513], ["O", "8f", 0.2493, 0.4564, 0.0969]], "relaxed_in": "r²SCAN+U (U = 3 eV on Cu)", "starting_structure": "a measured one from the Crystallography Open Database"}, "ground_state": {"method": "r²SCAN+U", "program": "our DFT code", "energy_above_hull_meV_per_atom": 7, "magnetic_order": "ferrimagnetic", "kind_of_order_is_decided_in_this_method": false}, "notes_on_the_results": {"notes": ["What a shell has below the lowest energy that is counted, as in the 2s bands of N, O and F, is left out, so its count can be short. That limit may run through a band here, so the marks and centres of H 1s may depend on it.", "The remaining notes are on the crystal's structure and ground state.", "The magnetic order is undecided, since the lowest states are too close to rank with confidence.", "The gap depends on the order: in r²SCAN+U and on the same k-points, another state, with opposed spins and no net moment, has a gap that is 0.05 eV wider.", "The electrons with a U may settle in several states, and this is the lowest that a search found in this cell."]}, "run_times": {"this_property": ["Our DFT code, r²SCAN+U single point with density of states (58 atoms, 5×5×5 k-mesh, 12×12×12 k-mesh for the density of states, spin-polarised): 75 min on 16 vCPUs (Intel Xeon)."]}}